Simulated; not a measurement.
{"formula": "Cs3Pb2US6", "space_group": "C2/m", "property": "band gap", "method": {"name": "HSE06, without phonons or spin–orbit coupling", "program": "dft", "known_error": "We have no test on such magnets, and in our tests on four magnetic dioxides of actinides HSE06 missed the measured gap by 0.3 eV on average."}, "notes": ["Spin–orbit coupling, which is left out, splits a partly filled f shell, and may change this gap markedly.", "Coordinates of k are in the reciprocal axes of the conventional cell.", "The remaining notes are on the crystal's structure and ground state.", "A partly filled 5f shell has several states in r²SCAN, and a calculation can end in one that is up to 0.1 eV per atom above the lowest, with another gap and another ranking of the magnetic orders.", "The ground state's moments on uranium are the spins alone, without the orbital moments that spin–orbit coupling brings. The real moments on uranium, and their order, may be quite different, or they may vanish.", "r²SCAN puts the filled 5f levels of uranium too high and the empty ones too low, so the real gap may be much wider than r²SCAN's.", "r²SCAN+rVV10 can choose the wrong magnetic order, or give one to a crystal that really has none."], "caution": "The crystal's structure or ground state is in some doubt; see the notes after the results.", "values": {"band_gap_eV": 2.27, "gap_type": "direct", "valence_top_at": "zone-boundary point k = (0, 0, 0.5)", "conduction_bottom_at": "zone-boundary point k = (0, 0, 0.5)", "least_direct_gap_eV": 2.27, "band_gap_with_spin_orbit_eV": null}, "structure": {"cell": {"a": 7.366, "b": 12.687, "c": 8.241, "beta": 106.97}, "sites": [["Cs", "2a", 0, 0, 0], ["Cs", "4g", 0, 0.3207, 0], ["Pb", "4h", 0, 0.1653, 0.5], ["U", "2d", 0, 0.5, 0.5], ["S", "4i", 0.2665, 0, 0.6925], ["S", "8j", 0.2112, 0.35, 0.6857]], "relaxed_in": "r²SCAN+rVV10", "starting_structure": "a calculated one from the Alexandria database"}, "ground_state": {"method": "r²SCAN+rVV10", "program": "dft", "energy_above_hull_meV_per_atom": 0, "band_gap_eV": 1.48, "band_gap_with_spin_orbit_eV": 1.24, "magnetic_order": "ferromagnetic", "kind_of_order_is_decided_in_this_method": false}, "notes_on_the_results": {"notes": ["Both edges belong to the majority spin.", "HSE06 with spin–orbit coupling isn't set up here for magnets. The change that the coupling makes in r²SCAN+rVV10 would leave a gap of 2.03 eV, but what it does to this partly filled shell there needn't hold in HSE06.", "The remaining notes are on the crystal's structure and ground state.", "The magnetic order is undecided, since the lowest states are too close to rank with confidence. The spins lie 7.3 Å or more apart and hardly couple, so they would be paramagnetic at all but the lowest temperatures.", "The gap depends on the order: in r²SCAN+rVV10 and on the same k-points, another state, with opposed spins and no net moment, has a gap that is 0.09 eV wider."]}, "run_times": {"this_property": ["HSE06 single point with band energies, 2 runs (12 atoms, 3×3×3 k-mesh, bands at 6 k-points, spin-polarised): 4.4 to 13 min each on 16 vCPUs (Intel Xeon).", "PBEsol+U single point, 2 runs (12 atoms, 8 k-points, spin-polarised): 8 to 9 s each on 4 vCPUs (AMD EPYC).", "PBEsol+U search for the lowest filling of the orbitals (12 atoms, 8 k-points, spin-polarised, light settings): 98 s on 4 vCPUs (AMD EPYC).", "Together these used 4.8 vCPU-hours."]}}